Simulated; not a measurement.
{"formula": "ZnV2O6", "space_group": "C2/m", "property": "surface energy and band edges", "of": {"face": "(1 0 0)", "termination": "half a plane of Zn, with O at 0.33 Å beneath it as cut"}, "method": {"name": "r²SCAN on a slab, with HSE06 for the band edges that are marked so", "program": "dft", "known_error": "In our tests on ten faces, ionisation energies were on average 0.4 eV off in HSE06 and 0.8 in r²SCAN, and up to 1.1 and 1.7 too low (MgO), and seven faces' affinities 0.3 and 0.4 eV off on average, and up to 0.9 and 1.2; the surface energy is untested."}, "notes": ["The cut leaves half of one plane on each side, and a face that ends in a whole plane can have very different values.", "The cut breaks 13.0 Zn–O (1.96 to 2.21 Å) bonds per nm², for the two new faces together.", "The slab is bare and stoichiometric. A learned potential (PET-OMat) chose its cut and starting positions, from which r²SCAN relaxed it, with its middle held. A reconstruction may have been missed.", "The remaining notes are on the crystal's structure and ground state.", "A measured crystal that otherwise matches it is reported with a distortion to a lower symmetry, which the calculated one lacks.", "In our tests on thirteen oxides of pentavalent V, the gap in r²SCAN was from 13% narrower than the measured one to 30% wider, and more often wider."], "structure": {"cell": {"a": 9.265, "b": 3.478, "c": 6.632, "beta": 110.34}, "sites": [["Zn", "2a", 0, 0, 0], ["V", "4i", 0.1959, 0, 0.6607], ["O", "4i", 0.0379, 0, 0.7276], ["O", "4i", 0.3059, 0, 0.4325], ["O", "4i", 0.3458, 0, 0.8888]], "relaxed_in": "r²SCAN", "starting_structure": "a calculated one from the Materials Project", "slab": {"atoms": 90, "thickness_A": 21.7, "surface_cell": {"a": 6.63, "b": 6.96, "gamma": 90.0}}}, "values": {"surface_energy_J_per_m2": 0.67, "ionisation_energy_eV": 7.67, "electron_affinity_eV": 5.04, "ionisation_energy_hse06_eV": 8.4, "electron_affinity_hse06_eV": 4.59, "gap_at_face_eV": 2.62, "tensile_surface_stress_averaged_over_directions_N_per_m": -2.2, "outer_atoms_move_out_from_slab_middle_A": {"Zn": -0.78}}, "ground_state": {"method": "r²SCAN", "program": "dft", "energy_above_hull_meV_per_atom": 4, "magnetic_order": "none"}, "run_times": {"this_property": ["The learned potential PET-OMat, first guess at the structure, which DFT may not use (9 atoms): 12 s on 4 vCPUs (AMD EPYC).", "The learned potential PET-OMat, screening and relaxations of candidate slabs, 3 runs (at most 128 atoms): from 96 s (1 face) to 10 min (13 faces) on 16 vCPUs, summing to 15 min.", "r²SCAN relaxation in a fixed cell, 6 runs (cell with vacuum): from 70 s (54 atoms, 10 k-points, 5 steps) to 8.0 min (90 atoms, 9 k-points, 6 steps) on 16 vCPUs, summing to 26 min.", "r²SCAN single point, 7 runs (cell with vacuum): from 17 s (36 atoms, 18 k-points) to 88 s (90 atoms, 12 k-points) on 16 vCPUs, summing to 5.6 min.", "r²SCAN single point, 5 runs: from 6 s (9 atoms, 144 k-points) to 54 s (54 atoms, 4 k-points, cell with vacuum) on 4 vCPUs (AMD EPYC), summing to 2.1 min.", "r²SCAN single point with band energies, 3 runs (cell with vacuum): from 2.1 min (90 atoms, 12 k-points, bands at 20 k-points) to 5.0 min (90 atoms, 12 k-points, bands at 23 k-points) on 16 vCPUs, summing to 9.7 min.", "r²SCAN single point with band energies, 2 runs (9 atoms, bands at 1 k-point): 6 s (72 k-points) and 7 s (108 k-points) on 4 vCPUs (Intel Xeon).", "HSE06 single point with band energies (9 atoms, 108 k-points, bands at 5 k-points): 67 s on 16 vCPUs (Intel Xeon).", "HSE06 single point, 3 runs (cell with vacuum): from 8.7 min (36 atoms, 8 k-points) to 16 min (54 atoms, 4 k-points) on 16 vCPUs (Intel Xeon), summing to 38 min.", "Together these used 25 vCPU-hours.", "These runs were for 3 cuts of its faces together."]}}